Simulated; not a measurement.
{"formula": "TiB2", "space_group": "P6/mmm", "property": "the elastic constants, and the bulk, shear and Young's moduli", "method": {"name": "small strains, starting from the crystal as relaxed in r²SCAN+D3", "program": "our DFT code", "run_in": "r²SCAN+D3", "as_run": ["Our DFT code strained the relaxed crystal, in r²SCAN+D3."], "in_general": "The cell is strained slightly along each independent direction, its atoms are relaxed, and the elastic constants are read from the stresses, in the ground state's own method and magnetic order. The moduli are Hill's means for a dense polycrystal at 0 K. They say how a perfect crystal gives at first, and nothing of when it yields or breaks. Our DFT code, VASP or ABINIT gives the forces and stresses, and our own scripts fit the constants to them. Outside our DFT code they also relax the atoms, and they correct VASP's stress for its cutoff."}, "notes": ["Our DFT code strained the relaxed crystal, in r²SCAN+D3."], "structure": {"cell": {"a": 3.012, "c": 3.202}, "sites": [["Ti", "1a", 0, 0, 0], ["B", "2d", "1/3", "2/3", 0.5]], "relaxed_in": "r²SCAN+D3", "starting_structure": "a measured one from the Crystallography Open Database"}, "values": {"bulk_modulus_in_GPa": 268, "shear_modulus_in_GPa": 276, "Young's_modulus_in_GPa": 617}, "notes_on_the_results": {"notes": ["Elastic constants in GPa (atoms relaxed under strains of about 2%, x along a and y in the plane of a and b): C₁₁ = 696, C₁₂ = 66.6, C₁₃ = 109, C₃₃ = 478, C₄₄ = 278.", "A polycrystal, by Hill's mean: bulk modulus 268 GPa, shear modulus 276 GPa, Young's modulus 617 GPa, Poisson's ratio 0.12."]}, "run_times": {"this_calculation": ["Our DFT code, r²SCAN+D3 relaxation in a fixed cell for the elastic constants, 4 runs (3 atoms, 13,248 k-points): from 4 s (1 step) to 18 s (3 steps) on 16 vCPUs (AMD EPYC), summing to 41 s."]}}